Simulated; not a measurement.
{"formula": "Y4Co3Zn", "space_group": "Pmm2", "property": "electric field gradients and quadrupole couplings", "method": {"name": "r²SCAN", "program": "dft", "known_error": "In our tests on 74 crystals, none a known magnet or with a U, 83 quadrupole couplings lay typically 10% from the measured ones, but small ones can be far off, and in four salts with nearly degenerate d orbitals Fe's Mössbauer splittings were mostly 1.6 to 3 times too large."}, "notes": ["The gradients are for atoms at rest. Vzz is the tensor's principal value of largest size. A coupling is the size of eQVzz/h, for the isotope's tabulated quadrupole moment Q (Stone, IAEA, INDC(NDS)-0833, 2021). A site's number counts its element's sites in the structure's order.", "The gradients are those of the magnetic state, whose order, uneven filling of the orbitals or slight distortion can give a site a gradient or an asymmetry that the structure's symmetry forbids. Where it makes a site's atoms differ, the largest is given. An NQR line leaves out the hyperfine field of that order, which would split it.", "The remaining notes are on the crystal's structure and ground state.", "r²SCAN puts the magnetic metals Cr, Fe and Co too low in energy beside many of their compounds, so one that has been made can seem unstable, most of all where that element is among its competing phases.", "r²SCAN can give a metal moments that are too large, or that the real one lacks, and can choose the wrong order."], "caution": "Some of these results are doubtful; see the notes after them.", "values": {"sites": {"Y1": {"Vzz_1e21_V_per_m2": 0.52, "asymmetry": 0.66}, "Y2": {"Vzz_1e21_V_per_m2": 2.38, "asymmetry": 0.56}, "Y3": {"Vzz_1e21_V_per_m2": -1.55, "asymmetry": 0.16}, "Y4": {"Vzz_1e21_V_per_m2": -2.63, "asymmetry": 0.2}, "Co1": {"Vzz_1e21_V_per_m2": -3.04, "asymmetry": 0.2, "Vzz_axis": "along c", "isotope": "59Co", "quadrupole_coupling_size_MHz": 30.9, "highest_NQR_line_MHz": 6.59}, "Co2": {"Vzz_1e21_V_per_m2": -4.15, "asymmetry": 0.75, "Vzz_axis": "along c", "isotope": "59Co", "quadrupole_coupling_size_MHz": 42.2, "highest_NQR_line_MHz": 8.5}, "Co3": {"Vzz_1e21_V_per_m2": -3.05, "asymmetry": 0.28, "Vzz_axis": "along c", "isotope": "59Co", "quadrupole_coupling_size_MHz": 31.0, "highest_NQR_line_MHz": 6.59}, "Zn": {"Vzz_1e21_V_per_m2": 4.82, "asymmetry": 0.62, "isotope": "67Zn", "quadrupole_coupling_size_MHz": 14.2, "highest_NQR_line_MHz": 4.01}}}, "structure": {"cell": {"a": 3.958, "b": 3.994, "c": 10.954}, "sites": [["Y", "1a", 0, 0, 0], ["Y", "1b", 0, 0.5, 0.5108], ["Y", "1c", 0.5, 0, 0.2975], ["Y", "1d", 0.5, 0.5, 0.7836], ["Co", "1a", 0, 0, 0.6981], ["Co", "1b", 0, 0.5, 0.2173], ["Co", "1c", 0.5, 0, 0.5977], ["Zn", "1d", 0.5, 0.5, 0.0807]], "relaxed_in": "r²SCAN", "starting_structure": "a calculated one from the Alexandria database"}, "ground_state": {"method": "r²SCAN", "program": "dft", "energy_above_hull_meV_per_atom": 66, "magnetic_order": "antiferromagnetic"}, "notes_on_the_results": {"notes": ["By Löwdin's projections, Co1's d orbitals hold 7.87 electrons, and dxy + dx²−y² − (dxz + dyz)/2 − dz² is −0.08, with z along the axis of Vzz; Co2's d orbitals hold 7.84 electrons, and dxy + dx²−y² − (dxz + dyz)/2 − dz² is −0.03, with z along the axis of Vzz; Co3's d orbitals hold 7.87 electrons, and dxy + dx²−y² − (dxz + dyz)/2 − dz² is −0.09, with z along the axis of Vzz. These counts move charge from anions to cations, so they compare only between sites with like neighbours, and to about 0.03 electron. A positive imbalance makes Vzz more positive, but uneven p orbitals, which aren't counted, often outweigh it.", "At Y1, Y2, Y3, Y4 and Zn, a coarser mesh of k-points may change the gradient by up to a quarter, or by 0.04 × 10²¹ V/m² where it is small."]}, "run_times": {"this_property": ["r²SCAN single point with electric field gradients, 2 runs (16 atoms, spin-polarised): 1.8 min (280 k-points) and 2.8 min (528 k-points) on 16 vCPUs (AMD EPYC).", "r²SCAN single point (16 atoms, 280 k-points, spin-polarised): 2.4 min on 16 vCPUs (AMD EPYC).", "Together these used 1.9 vCPU-hours."]}}